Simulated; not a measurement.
{"formula": "PbCO3", "space_group": "Pnma", "property": "point defect", "of": {"defect": "La on Pb's site"}, "method": {"name": "HSE06 supercell at one k-point, with the atoms held where r²SCAN left them after a search in PBEsol, and corrected for its size", "program": "VASP 6.6.1, with our DFT code for the band gap and the permittivities, and pydefect 0.10.1 for the correction"}, "notes": ["Charges from +1 to −1 were calculated, in a supercell of 80 atoms whose images lie 10.5 Å apart. There, at one mean-value k-point, away from Γ, VASP relaxed eleven defect structures with PBEsol, and then, with r²SCAN, the best at each charge that the defect held. A relaxation stops, often at its first step in the second functional, once it is predicted to gain under 4 meV more in the first or 8 meV in the second, and that gain is counted. One that runs out of steps may have up to 50 meV left. The size correction (after Kumagai and Oba) uses a static permittivity of 20 to 34 by axis.", "Where La has a partly filled d or f shell, its levels are less sure, since its structures and spins come from semilocal functionals, and a hybrid too can misplace such a shell.", "This La has its usual valence at a charge of +1, so at −1 the last electrons may be trapped on the host's atoms beside it. Only the nearest neighbours are listed, so longer bonds may be left out.", "In such a compound of Pb, HSE06's gap may be too wide as well as too narrow, and the levels' depths err with it.", "The remaining notes are on the crystal's structure and ground state.", "The gap in r²SCAN is typically 20 to 30% too narrow, by our tests.", "With spin–orbit coupling a gap in r²SCAN is usually too narrow, so it needn't be nearer the real one than the gap without."], "structure": {"cell": {"a": 6.094, "b": 5.189, "c": 8.529}, "sites": [["Pb", "4c", 0.2459, 0.25, 0.0831], ["C", "4c", 0.0886, 0.25, 0.7397], ["O", "4c", 0.097, 0.25, 0.5888], ["O", "8d", 0.0906, 0.0351, 0.8155]], "relaxed_in": "r²SCAN", "starting_structure": "a calculated one from the Materials Project"}, "values": {"host_band_gap_eV": 4.63, "stable_charges": [1, -1], "transition_levels": [{"charges": "+1/-1", "above_valence_band_eV": 3.96, "below_conduction_band_eV": 0.66}]}, "ground_state": {"method": "r²SCAN", "program": "our DFT code", "energy_above_hull_meV_per_atom": 0, "magnetic_order": "none"}, "notes_on_the_results": {"notes": ["VASP then ran HSE06 on three of the defect's structures and on the perfect cell, with the atoms held. Those are the states that were stable in r²SCAN or might become so, with any other spin that lay lowest in PBEsol but that neither of the two could hold, and the hybrid hasn't tested any other charge. The valence-band top is the perfect cell's highest level, moved by r²SCAN's step from its k-point to the true top, and the gap of 4.6 eV is HSE06's by our DFT code. These values leave out spin–orbit coupling, which narrows the ground state's gap by 0.27 eV.", "As the Fermi level rises through the gap, the defect's charge goes from +1 to −1. (+1/−1) lies 3.96 eV above the valence-band top and 0.66 eV below the conduction-band bottom. It takes more than one electron at once (negative U), and there the charge 0 lies 0.65 eV higher by a hydrogen-like estimate.", "Counting from the valence-band top, the study from r²SCAN's energies, in the same gap, has (+1/−1) at 3.81 eV.", "At a charge of +1, it has 9 O at 2.49 to 2.66 Å and 3 C at 3.01 Å, where Pb had 9 O at 2.59 to 2.77 Å and 3 C at 3.09 Å. At a charge of −1, it has 9 O at 2.48 to 2.67 Å and 3 C at 3.02 to 3.12 Å, where Pb had 9 O at 2.59 to 2.77 Å and 3 C at 3.09 Å, and 2 C atoms have moved 0.7 to 0.8 Å off their sites.", "The remaining notes are on the crystal's structure and ground state.", "The crystal's relaxation began in space group P2_1/c with 20 atoms in the primitive cell, and ended within 0.03 Å of the higher symmetry of space group Pnma."], "on_the_method": {"known_error": "Twenty donors' levels were 0.13 eV from measured ones on average, but the eight deeper than 0.1 eV were 0.3 off and the worst 1.2."}}, "run_times": {"this_property": ["Our DFT code, r²SCAN single point, 2 runs (20 atoms): 13 s (36 k-points) and 24 s (144 k-points) on 4 vCPUs (AMD EPYC).", "Our DFT code, HSE06 single point with band energies (20 atoms, 24 k-points, bands at 1 k-point): 44 s on 16 vCPUs (AMD EPYC).", "Our DFT code, r²SCAN single point with band energies (20 atoms, 90 k-points, bands at 4 k-points): 19 s on 4 vCPUs (AMD EPYC).", "Our DFT code, r²SCAN DFPT Γ-point phonons, permittivity and Born charges with their ground state (20 atoms, 36 k-points, further k-points of its own for the field's response): 36 s on 16 vCPUs (AMD EPYC).", "pydefect, finite-size charge corrections, 20 runs: 1 to 4 s each on 4 vCPUs (AMD EPYC), summing to 46 s.", "Its runs, timed or not, include those on the perfect crystal, and the semilocal search for the defect's structures."]}}